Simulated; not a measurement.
{"material": "amorphous SiO₂/largely crystalline HfO₂ with an oxide layer of 75% Sn and 25% Ga", "family": "dipole layers between amorphous silica and largely crystalline hafnia", "design": {"dopant": "Sn", "codopant": "Ga", "share": 25}, "added_cations_1e14_per_cm2": {"Ga": 1.81, "Sn": 5.44}, "method": "Learned potentials made this structure. NEP89 quenched the two films, and PET-MAD relaxed them, and then, with every mass set to 25 u, melted the middle of the stack at 5000 K, held it at 3200 K for 4.5 ps, cooled it to 1400 K in 9 ps and then to 100 K, and relaxed it. r²SCAN at 500 eV (PAW, Γ point, dipole correction) then relaxed it for up to 12 steps, towards 0.12 eV/Å. Atoms tagged 0 stayed where the potentials put them, and those tagged 2 moved as one body. The undoped stacks' and crystalline oxides' values were calculated beforehand in the DFT code, with the same PAW files. A threshold shift is the vacuum step of a blank, which is the same stack with a layer of HfO₂, less this stack's.", "check_against_measurements": "This method missed its check: for six elements, differences between mean shifts were 0.32 V off, where 0.25 was allowed and predicting no change gives 0.44. That supports a large change's direction, and not its size. The other quantities are unchecked. No measured shift was compared for Ga. No measured shift was compared for Sn.", "limits": "There is no silicon channel, gate metal or fixed charge, and the layer was put at the interface by hand. The potentials have no explicit long-range electrostatics. PET-MAD's energies favour large dipoles more than r²SCAN's do, so it probably exaggerates differences between layers. The slab's free faces can set its gap. The melt's height is fixed by an assumed volume for each oxide, which the added thickness mostly repeats.", "note": "This is one small glass. Its step scatters from glass to glass by 0.6 to 1.2 V, depending on the layer, so only the mean of many is a prediction. A state's shares are as the DFT code divides it among the atoms, and another division would give other shares.", "zero_of_the_shifts": "The blank only adds HfO₂ to HfO₂, which should shift nothing, yet its vacuum step lies 0.26 ± 0.05 V from that of the stack with no layer, for an unknown cause. So the zero of these shifts is unsure by about that much, and those from the blank were mostly more negative than the measured ones.", "threshold_shift_of_all_cells_V": {"mean": 0.114, "standard_error": 0.069, "cells": 120, "mean_from_the_stack_with_no_layer": 0.375}, "r2SCAN": {"vacuum_step_hafnia_less_silica_eV": -0.111, "slab_gap_eV": 1.493, "highest_filled_state_shares": {"O": 0.96, "Si": 0.0, "Hf": 0.04, "Ga": 0.0, "Sn": 0.0}, "lowest_empty_state_shares": {"O": 0.55, "Si": 0.04, "Hf": 0.01, "Ga": 0.01, "Sn": 0.39}, "threshold_shift_V": -1.285, "largest_force_left_eV_per_angstrom": 0.932, "dopants": {"Ga": {"effective_coordination_number": 4.38, "oxygen_bond_angstrom": 1.896, "share_of_its_oxygens_on_Si": 0.33, "share_of_its_oxygens_on_Hf": 0.89}, "Sn": {"effective_coordination_number": 5.06, "oxygen_bond_angstrom": 2.047, "share_of_its_oxygens_on_Si": 0.44, "share_of_its_oxygens_on_Hf": 0.6}}, "Si_O_Si_bridges": 41, "oxygens_on_one_Si": 14, "O_O_bonds": 0}, "structure_from_the_learned_potentials": {"cell_angstrom": [10.5, 10.5, 29.0], "elements": "O O Si O Si O O O O O Si Si O O O O O O O Si O O Si O O O O O Si O O O O Si O Si O Si O O Si O O O Si O O O Si O Si Si Si Si Si O O O O O O O O O Si Si Si Si O Si O Si O O O Hf O O O O O O O Hf Hf O O O O O Hf Hf O O O O O O Hf Hf O O Hf O Hf O O Hf Hf O Hf Hf O O Hf O Hf O O Hf O O O O O O Hf O Hf O O Hf O O O Hf O Hf Hf O O Hf Hf O Ga O O Sn Sn O O Sn Ga O O O O Sn O O Sn Sn O O O O O", "tags": "11101100100001111100010011001010101110101001101101000000001100000111111121221212111222211121221111211111122112211222122221212222112211121122211211111111111111111111111", "positions_angstrom": [[0.584, 3.062, 11.841], [10.322, 4.291, 9.56], [1.259, 0.708, 9.203], [2.556, 7.418, 8.656], [2.843, 8.194, 13.941], [9.036, 1.617, 13.77], [2.048, 0.667, 7.829], [3.734, 3.728, 5.895], [1.313, 9.667, 9.704], [0.396, 8.59, 7.611], [4.088, 7.032, 8.305], [5.14, 9.681, 6.776], [4.251, 5.845, 7.218], [1.438, 5.268, 16.533], [3.255, 9.7, 13.556], [6.769, 3.768, 12.89], [0.605, 7.266, 10.106], [0.596, 5.49, 12.008], [7.866, 5.01, 7.506], [4.957, 4.532, 6.58], [5.914, 10.472, 7.978], [8.298, 10.436, 9.073], [1.022, 4.642, 8.469], [4.654, 8.32, 7.516], [4.64, 0.159, 11.572], [6.429, 9.126, 10.244], [7.579, 8.41, 7.807], [7.849, 2.363, 8.246], [7.119, 4.051, 14.496], [9.134, 9.117, 5.734], [0.377, 0.568, 12.119], [1.551, 3.405, 7.557], [6.982, 4.063, 9.968], [1.189, 8.236, 8.959], [6.16, 9.177, 13.053], [10.298, 4.309, 11.208], [4.578, 7.973, 11.552], [7.139, 3.821, 8.326], [3.869, 5.512, 11.621], [9.204, 5.132, 5.363], [1.472, 1.722, 11.811], [6.347, 9.361, 5.701], [3.873, 10.435, 6.103], [2.256, 5.006, 9.435], [5.538, 9.294, 11.601], [7.524, 7.031, 5.62], [6.513, 6.014, 11.609], [10.321, 1.412, 8.944], [2.306, 0.413, 6.245], [2.053, 1.563, 10.308], [7.704, 5.474, 5.958], [7.001, 9.549, 8.801], [0.225, 5.644, 5.751], [2.143, 3.384, 6.015], [7.676, 8.526, 6.181], [5.615, 3.677, 7.796], [6.231, 4.824, 5.551], [2.024, 1.841, 5.512], [5.024, 6.57, 9.504], [8.679, 1.622, 11.0], [0.423, 7.21, 5.295], [0.58, 5.734, 7.345], [1.295, 9.807, 5.579], [1.266, 4.502, 5.186], [0.193, 8.676, 6.02], [5.051, 6.482, 11.131], [7.221, 4.54, 11.516], [8.754, 1.436, 9.349], [8.814, 4.633, 11.686], [9.277, 0.83, 12.389], [5.058, 1.15, 14.0], [3.943, 0.546, 13.008], [9.122, 6.961, 21.979], [2.216, 8.044, 17.508], [7.373, 9.713, 23.753], [5.625, 8.424, 23.373], [2.271, 5.568, 18.812], [2.127, 4.441, 21.789], [7.407, 8.084, 15.225], [3.877, 2.031, 23.812], [8.721, 3.976, 14.775], [8.962, 1.168, 18.056], [7.326, 3.479, 19.337], [9.129, 3.182, 23.377], [0.374, 0.597, 22.279], [5.631, 4.432, 21.792], [0.378, 2.031, 23.806], [3.711, 8.909, 19.432], [6.865, 7.099, 17.639], [7.472, 6.252, 20.12], [9.123, 8.425, 23.372], [9.222, 7.299, 19.657], [3.87, 9.715, 23.747], [7.374, 7.273, 23.8], [4.611, 6.115, 17.208], [0.218, 3.202, 19.832], [4.82, 3.973, 18.673], [0.657, 2.855, 15.023], [7.374, 5.842, 22.273], [9.086, 1.941, 15.753], [7.276, 1.048, 20.218], [0.508, 8.484, 19.493], [5.794, 5.803, 19.03], [0.225, 5.977, 20.216], [2.356, 7.476, 19.614], [3.872, 7.275, 23.799], [3.874, 4.47, 23.745], [1.89, 1.854, 19.71], [10.376, 10.147, 18.279], [0.37, 9.716, 23.744], [3.873, 5.844, 22.273], [7.568, 9.002, 17.103], [7.742, 0.138, 15.709], [7.379, 2.029, 23.814], [3.875, 0.597, 22.285], [0.376, 4.472, 23.74], [3.334, 4.626, 17.33], [5.628, 9.683, 21.794], [2.125, 6.963, 21.975], [5.629, 3.179, 23.38], [2.127, 1.711, 21.991], [4.039, 7.345, 14.611], [5.624, 6.957, 21.983], [5.498, 1.224, 17.795], [2.122, 9.687, 21.789], [9.127, 4.436, 21.79], [2.128, 3.183, 23.375], [5.628, 1.708, 21.998], [8.842, 2.263, 19.717], [8.503, 9.067, 18.908], [9.125, 1.711, 21.993], [7.376, 0.594, 22.286], [9.845, 6.39, 17.929], [0.223, 0.726, 16.381], [2.071, 7.49, 12.644], [2.124, 8.427, 23.368], [9.779, 3.625, 17.126], [5.692, 2.199, 19.522], [0.374, 5.846, 22.267], [7.379, 4.469, 23.748], [9.119, 9.686, 21.792], [0.428, 4.715, 18.493], [0.589, 7.361, 16.407], [0.375, 7.276, 23.795], [7.547, 9.616, 14.103], [5.363, 9.045, 16.752], [3.638, 3.077, 15.972], [5.678, 7.082, 15.757], [5.146, 1.672, 15.884], [0.212, 0.723, 20.142], [4.221, 6.353, 20.107], [2.135, 6.237, 11.013], [10.408, 4.511, 15.477], [6.305, 5.338, 14.985], [9.738, 8.817, 16.756], [3.379, 0.473, 16.131], [10.278, 6.265, 14.867], [10.36, 7.375, 13.054], [2.742, 1.645, 12.806], [2.009, 3.023, 18.009], [1.871, 1.854, 16.257], [3.598, 9.601, 17.614], [6.8, 2.749, 15.507], [1.926, 0.365, 18.31], [1.523, 8.308, 14.894], [8.657, 9.869, 12.666], [3.835, 1.521, 20.164]]}, "structure_after_r2SCAN": {"cell_angstrom": [10.5, 10.5, 29.0], "elements": "O O Si O Si O O O O O Si Si O O O O O O O Si O O Si O O O O O Si O O O O Si O Si O Si O O Si O O O Si O O O Si O Si Si Si Si Si O O O O O O O O O Si Si Si Si O Si O Si O O O Hf O O O O O O O Hf Hf O O O O O Hf Hf O O O O O O Hf Hf O O Hf O Hf O O Hf Hf O Hf Hf O O Hf O Hf O O Hf O O O O O O Hf O Hf O O Hf O O O Hf O Hf Hf O O Hf Hf O Ga O O Sn Sn O O Sn Ga O O O O Sn O O Sn Sn O O O O O", "tags": "11101100100001111100010011001010101110101001101101000000001100000111111121221212111222211121221111211111122112211222122221212222112211121122211211111111111111111111111", "positions_angstrom": [[0.585, 3.257, 11.809], [10.29, 4.392, 9.558], [1.245, 0.721, 9.182], [2.556, 7.418, 8.656], [2.666, 8.486, 13.714], [8.719, 1.066, 13.64], [2.048, 0.667, 7.829], [3.734, 3.728, 5.895], [1.294, 9.683, 9.713], [0.396, 8.59, 7.611], [4.088, 7.032, 8.305], [5.14, 9.681, 6.776], [4.251, 5.845, 7.218], [0.933, 5.67, 16.033], [3.189, 9.95, 13.396], [6.445, 3.883, 12.72], [0.535, 7.286, 10.074], [0.428, 5.74, 12.006], [7.866, 5.01, 7.506], [4.957, 4.532, 6.58], [5.914, 10.472, 7.978], [8.326, 10.394, 9.014], [1.022, 4.642, 8.469], [4.654, 8.32, 7.516], [4.556, 0.297, 11.413], [6.356, 9.089, 10.161], [7.579, 8.41, 7.807], [7.849, 2.363, 8.246], [6.805, 4.352, 14.283], [9.134, 9.117, 5.734], [0.494, 0.704, 12.184], [1.551, 3.405, 7.557], [6.936, 4.1, 9.927], [1.189, 8.236, 8.959], [6.614, 9.855, 12.637], [10.215, 4.46, 11.201], [4.743, 8.147, 11.806], [7.139, 3.821, 8.326], [3.816, 5.739, 11.741], [9.204, 5.132, 5.363], [1.466, 1.919, 11.751], [6.347, 9.361, 5.701], [3.873, 10.435, 6.103], [2.248, 4.992, 9.466], [5.579, 9.529, 11.508], [7.524, 7.031, 5.62], [6.534, 6.153, 11.525], [10.316, 1.424, 8.869], [2.306, 0.413, 6.245], [1.988, 1.664, 10.249], [7.704, 5.474, 5.958], [7.001, 9.549, 8.801], [0.225, 5.644, 5.751], [2.143, 3.384, 6.015], [7.676, 8.526, 6.181], [5.615, 3.677, 7.796], [6.231, 4.824, 5.551], [2.024, 1.841, 5.512], [4.915, 6.698, 9.606], [8.749, 1.376, 10.97], [0.423, 7.21, 5.295], [0.58, 5.734, 7.345], [1.295, 9.807, 5.579], [1.266, 4.502, 5.186], [0.193, 8.676, 6.02], [5.04, 6.664, 11.228], [7.114, 4.63, 11.439], [8.764, 1.391, 9.293], [8.71, 4.613, 11.674], [9.396, 0.536, 12.269], [5.036, 1.334, 13.845], [3.916, 0.779, 12.848], [8.669, 7.344, 21.592], [1.791, 8.567, 17.056], [6.92, 10.096, 23.366], [5.172, 8.808, 22.986], [1.79, 6.1, 18.275], [1.674, 4.824, 21.403], [7.045, 8.567, 15.03], [3.423, 2.414, 23.425], [8.425, 4.13, 14.387], [8.626, 1.76, 17.781], [6.762, 3.992, 19.008], [8.676, 3.565, 22.991], [-0.079, 0.98, 21.892], [5.177, 4.816, 21.406], [-0.075, 2.414, 23.42], [3.266, 9.304, 19.105], [6.5, 7.437, 17.387], [7.07, 6.64, 19.767], [8.67, 8.808, 22.985], [8.786, 7.712, 19.338], [3.417, 10.098, 23.36], [6.921, 7.656, 23.413], [4.356, 6.323, 16.868], [-0.242, 3.654, 19.469], [4.245, 4.259, 18.37], [0.248, 3.149, 14.761], [6.921, 6.225, 21.886], [8.742, 2.312, 15.742], [6.85, 1.516, 19.826], [0.108, 8.875, 19.086], [5.401, 6.04, 18.748], [-0.212, 6.385, 19.824], [1.959, 7.876, 19.309], [3.418, 7.658, 23.412], [3.421, 4.853, 23.358], [1.434, 2.321, 19.39], [9.969, 10.564, 17.99], [-0.083, 10.099, 23.357], [3.42, 6.227, 21.886], [7.046, 9.404, 16.945], [7.281, 0.642, 15.766], [6.925, 2.412, 23.427], [3.422, 0.98, 21.898], [-0.077, 4.855, 23.354], [2.922, 4.992, 16.974], [5.175, 10.066, 21.408], [1.672, 7.346, 21.588], [5.176, 3.562, 22.993], [1.674, 2.094, 21.604], [3.716, 7.55, 14.462], [5.171, 7.34, 21.596], [4.918, 1.499, 17.581], [1.669, 10.07, 21.402], [8.674, 4.819, 21.403], [1.674, 3.566, 22.988], [5.174, 2.091, 21.611], [8.346, 2.835, 19.469], [8.116, 9.533, 18.628], [8.672, 2.094, 21.607], [6.923, 0.977, 21.899], [9.416, 6.817, 17.548], [-0.162, 1.075, 16.115], [1.971, 7.847, 12.292], [1.67, 8.81, 22.982], [9.312, 4.089, 16.77], [5.178, 2.589, 19.29], [-0.08, 6.229, 21.881], [6.926, 4.852, 23.361], [8.665, 10.069, 21.406], [-0.002, 5.146, 18.126], [0.157, 7.8, 16.165], [-0.078, 7.659, 23.408], [7.504, 10.177, 14.152], [4.941, 9.371, 16.516], [3.27, 3.422, 15.652], [5.417, 7.403, 15.536], [4.796, 2.019, 15.66], [-0.178, 1.143, 19.776], [3.76, 6.667, 19.705], [2.094, 6.26, 10.966], [10.032, 4.884, 15.083], [6.169, 5.783, 14.595], [9.322, 9.234, 16.421], [2.998, 0.829, 15.725], [9.747, 6.767, 14.396], [10.465, 7.82, 12.867], [2.766, 1.922, 12.686], [1.529, 3.489, 17.647], [1.517, 2.188, 15.984], [3.218, 10.08, 17.328], [6.41, 3.216, 15.425], [1.565, 0.87, 17.931], [1.155, 8.584, 14.42], [9.218, 9.34, 12.543], [3.356, 1.895, 19.828]]}, "run_times": ["melt and quench of 2 cells with the learned potential PET-MAD, 64 runs (167 atoms): 2,105 to 6,058 s each on 4 vCPUs (AMD EPYC, Intel Xeon).", "r²SCAN relaxation, 128 runs (167 atoms): 113 to 1,350 s each on 16 vCPUs (AMD EPYC, Intel Xeon).", "HSE06 single point, 4 runs (167 atoms): 551 to 1,048 s each on 16 vCPUs (Intel Xeon)."]}